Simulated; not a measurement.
{"formula": "La2Ru3Si5", "space_group": "Ibam", "property": "Mössbauer parameters", "of": {"nucleus": "99Ru"}, "method": {"name": "r²SCAN", "program": "dft", "known_error": "In our tests its isomer shifts missed 11 measured ones by 0.06 mm/s on average, of a range of 1.9."}, "notes": ["The parameters are for atoms at rest. Velocities are for the γ ray of 89.4 keV. The coupling is eQVzz, for the excited level's tabulated quadrupole moment Q of +231 mb (Stone, IAEA, INDC(NDS)-0833, 2021). A site's number counts its element's sites in the structure's order.", "The isomer shift is against Ru metal, from the density at the nucleus by a straight line that is fitted to the measured shifts of 11 sites. Four of those are complex ions, which we calculated in salts of our own choice. We haven't compared this nucleus's calculated couplings with measured ones."], "values": {"sites": {"Ru1": {"isomer_shift_mm_per_s": -0.34, "quadrupole_coupling_mm_per_s": 0.56, "Vzz_1e21_V_per_m2": 7.29, "asymmetry": 0.6, "Vzz_axis": "along b (towards a neighbouring Si)"}, "Ru2": {"isomer_shift_mm_per_s": -0.28, "quadrupole_coupling_mm_per_s": -0.31, "Vzz_1e21_V_per_m2": -4.06, "asymmetry": 0.8, "Vzz_axis": "at 45° to its shortest bond (to Si)"}}, "mean_isomer_shift_mm_per_s": -0.3}, "structure": {"cell": {"a": 9.852, "b": 12.274, "c": 5.763}, "sites": [["La", "8j", 0.2316, 0.3666, 0], ["Ru", "4a", 0, 0, 0.25], ["Ru", "8j", 0.0951, 0.6442, 0], ["Si", "4b", 0.5, 0, 0.25], ["Si", "8g", 0, 0.2115, 0.25], ["Si", "8j", 0.1598, 0.0982, 0]], "relaxed_in": "r²SCAN", "starting_structure": "a guess, made by putting other elements into another crystal's structure, and relaxing or resizing it with learned potentials"}, "ground_state": {"method": "r²SCAN", "program": "dft", "energy_above_hull_meV_per_atom": 39, "magnetic_order": "none"}, "notes_on_the_results": {"notes": ["By Löwdin's projections, Ru1's d orbitals hold 7.47 electrons, and dxy + dx²−y² − (dxz + dyz)/2 − dz² is +0.12, with z along the axis of Vzz; Ru2's d orbitals hold 7.52 electrons, and dxy + dx²−y² − (dxz + dyz)/2 − dz² is −0.06, with z along the axis of Vzz. These counts move charge from anions to cations, so they compare only between sites with like neighbours, and to about 0.03 electron. A positive imbalance makes Vzz more positive, but uneven p orbitals, which aren't counted, often outweigh it.", "The remaining notes are on the crystal's structure and ground state.", "The crystal lies 39 meV per atom above another structure of this formula, one built by analogy with a form of Sm₂Ru₃Si₅, in space group P4/mnc."]}, "run_times": {"this_property": ["r²SCAN single point with electric field gradients, 2 runs (20 atoms): 13 s (288 k-points) and 25 s (576 k-points) on 16 vCPUs (AMD EPYC).", "r²SCAN single point (20 atoms, 288 k-points): 22 s on 16 vCPUs (AMD EPYC).", "Together these used 16 vCPU-minutes."]}}